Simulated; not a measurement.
{"formula": "LiAgF5", "space_group": "I-4", "property": "electric field gradients and quadrupole couplings", "method": {"name": "r²SCAN", "program": "dft", "known_error": "In our tests on 74 crystals, 83 quadrupole couplings of various elements lay typically 10% from the measured ones, and within 25% four times in five, though small ones can be far off."}, "notes": ["The gradients are for atoms at rest. Vzz is the tensor's principal value of largest size. A coupling is the size of eQVzz/h, for the isotope's tabulated quadrupole moment Q (Stone, IAEA, INDC(NDS)-0833, 2021). A site's number counts its element's sites in the structure's order."], "caution": "Some of these results are doubtful; see the notes after them.", "values": {"sites": {"Li": {"Vzz_1e21_V_per_m2": 0.04}, "Ag": {"Vzz_1e21_V_per_m2": -10.1, "asymmetry": 0.0}, "F1": {"Vzz_1e21_V_per_m2": 30.2, "asymmetry": 0.0}, "F2": {"Vzz_1e21_V_per_m2": 25.7, "asymmetry": 0.08}}}, "structure": {"cell": {"a": 6.558, "c": 4.134}, "sites": [["Li", "2a", 0, 0, 0], ["Ag", "2c", 0, 0.5, 0.25], ["F", "2d", 0, 0.5, 0.75], ["F", "8g", 0.0843, 0.221, 0.2557]], "relaxed_in": "r²SCAN", "starting_structure": "a guess, made by putting other elements into another crystal's structure, and relaxing or resizing it with learned potentials"}, "ground_state": {"method": "r²SCAN", "program": "dft", "energy_above_hull_meV_per_atom": 7, "magnetic_order": "none"}, "notes_on_the_results": {"notes": ["At Ag, F1 and F2, a coarser mesh of k-points may change the gradient by up to a quarter, or by 0.04 × 10²¹ V/m² where it is small.", "At Li the asymmetry comes out as 0.00, with Vzz along c, and 7Li's coupling and highest NQR line as 0.038 and 0.019 MHz. Only Vzz is given as a value, and it shows only that the gradient is near zero, since in a metal so small a one may be mostly the k-mesh's noise.", "The remaining notes are on the crystal's structure and ground state.", "The crystal's relaxation began in space group P1 with 7 atoms in the primitive cell, and ended within 0.03 Å of the higher symmetry of space group I-4.", "Learned potentials relaxed some other structures of this formula and put them higher, and DFT didn't calculate them, so one may still be lower.", "By the formula's charges, there are holes on its Ag or its anions, which r²SCAN may spread too far. So the real crystal may have moments or a gap, as most other salts with such holes do in our calculations."]}, "run_times": {"this_property": ["r²SCAN single point with electric field gradients, 2 runs (7 atoms): 30 s (2,048 k-points) and 48 s (4,800 k-points) on 16 vCPUs (Intel Xeon)."]}}